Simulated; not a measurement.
{"formula": "YSc2Ag6", "space_group": "C2/m", "property": "electric field gradients and quadrupole couplings", "method": {"name": "r²SCAN", "program": "dft", "known_error": "In our tests on 74 crystals, 83 quadrupole couplings of various elements lay typically 10% from the measured ones, and within 25% four times in five, though small ones can be far off."}, "notes": ["The gradients are for atoms at rest. Vzz is the tensor's principal value of largest size. A coupling is the size of eQVzz/h, for the isotope's tabulated quadrupole moment Q (Stone, IAEA, INDC(NDS)-0833, 2021). A site's number counts its element's sites in the structure's order."], "caution": "Some of these results are doubtful; see the notes after them.", "values": {"sites": {"Y": {"Vzz_1e21_V_per_m2": -2.76, "asymmetry": 0.22}, "Sc": {"Vzz_1e21_V_per_m2": 0.64, "asymmetry": 0.34, "Vzz_axis": "towards a neighbouring Ag", "isotope": "45Sc", "quadrupole_coupling_size_MHz": 3.41, "highest_NQR_line_MHz": 0.721}, "Ag1": {"Vzz_1e21_V_per_m2": -4.38, "asymmetry": 0.92}, "Ag2": {"Vzz_1e21_V_per_m2": 5.45, "asymmetry": 0.58}}}, "structure": {"cell": {"a": 5.111, "b": 15.367, "c": 5.169, "beta": 119.39}, "sites": [["Y", "2a", 0, 0, 0], ["Sc", "4h", 0, 0.166, 0.5], ["Ag", "4i", 0.3333, 0, 0.6729], ["Ag", "8j", 0.1595, 0.3302, 0.8312]], "relaxed_in": "r²SCAN", "starting_structure": "a calculated one from the Alexandria database"}, "ground_state": {"method": "r²SCAN", "program": "dft", "energy_above_hull_meV_per_atom": 83, "magnetic_order": "none"}, "notes_on_the_results": {"notes": ["At Y, Ag1 and Ag2, a coarser mesh of k-points may change the gradient by up to a quarter, or by 0.04 × 10²¹ V/m² where it is small.", "Where the asymmetry is near 1, Vzz's sign and axis say little."]}, "run_times": {"this_property": ["r²SCAN single point with electric field gradients, 2 runs (9 atoms): 19 s (1,029 k-points) and 61 s (2,808 k-points) on 16 vCPUs."]}}